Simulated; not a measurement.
{"material": "amorphous Al₅₆Hf₄₄ oxynitride with 13% N", "nominal_atomic_percent": {"Al": 21.41, "Hf": 16.83, "N": 8.03, "O": 53.73}, "how_its_cells_were_made": "The learned potential PET-MAD-S 1.6 cooled 6 melts of about 101 atoms (starting temperature 3900 to 4400 K) at 87 to 97 K/ps, with its pressure corrected to DFT's, to 45% of their starting temperature, and then to 300 K in a few ps. VASP, in r²SCAN+rVV10 without spin, then relaxed each glass's atoms and volume at 0 K. Springs kept the hot anions from pairing. So fast a quench leaves more disorder than a real glass has, and the composition may really crystallise or unmix.", "cell": "Number 3 of 6. One cell's values scatter about the glass's.", "atoms_in_the_cell": {"Al": 20, "Hf": 17, "N": 8, "O": 52}, "structure": {"method": "A learned potential's quench, last relaxed in r²SCAN+rVV10 by our DFT code.", "cubic_cell_side_angstrom": 10.375, "positions_angstrom": {"Al": [[6.25, 3.08, 6.77], [0.94, 4.14, 6.32], [8.25, 2.51, 1.47], [7.12, 6.57, 2.29], [3.18, 0.5, 7.9], [2.69, 4.03, 1.13], [0.67, 9.67, 4.39], [6.43, 1.45, 9.19], [5.26, 9.14, 9.94], [7.81, 9.33, 8.2], [9.17, 7.48, 9.98], [2.3, 0.7, 2.81], [3.07, 8.99, 1.44], [5.53, 9.25, 2.65], [0.93, 2.72, 3.5], [5.51, 3.95, 2.43], [7.71, 3.76, 9.39], [4.35, 6.39, 0.86], [3.75, 8.34, 7.32], [6.17, 6.5, 8.51]], "Hf": [[3.74, 1.51, 0.46], [1.78, 6.43, 9.51], [8.96, 6.1, 7.27], [6.68, 7.94, 5.7], [3.59, 3.53, 8.49], [8.51, 9.71, 2.08], [0.25, 0.29, 10.13], [2.66, 6.95, 3.47], [9.85, 5.41, 1.57], [6.87, 0.67, 4.88], [8.44, 4.03, 4.3], [9.26, 1.35, 7.07], [3.7, 2.55, 5.17], [0.88, 8.9, 7.22], [0.42, 3.43, 9.26], [5.16, 5.45, 5.5], [9.86, 6.9, 4.42]], "N": [[2.17, 2.52, 9.88], [8.53, 5.83, 3.26], [4.65, 10.0, 1.11], [9.91, 5.17, 5.66], [7.45, 2.34, 7.92], [4.6, 1.72, 9.04], [5.21, 7.37, 6.98], [4.62, 4.0, 6.82]], "O": [[6.87, 4.03, 5.43], [10.3, 7.29, 8.38], [9.6, 8.97, 3.51], [7.04, 2.36, 0.17], [3.68, 1.13, 3.79], [8.5, 1.86, 5.19], [1.59, 10.25, 8.68], [4.2, 9.5, 8.6], [5.79, 9.32, 4.45], [9.89, 3.49, 2.92], [3.51, 5.17, 9.93], [7.35, 9.9, 6.56], [1.67, 4.65, 7.95], [1.07, 8.05, 5.2], [2.03, 0.14, 1.05], [0.18, 2.79, 7.14], [7.06, 5.98, 6.86], [6.74, 10.06, 9.39], [6.27, 6.69, 4.23], [1.12, 4.67, 0.44], [2.16, 9.16, 3.11], [9.36, 9.13, 0.31], [0.08, 10.32, 5.98], [5.38, 7.36, 9.98], [8.27, 6.49, 0.79], [2.9, 2.02, 7.01], [7.18, 3.28, 2.73], [0.82, 6.26, 3.02], [6.97, 8.35, 2.08], [2.11, 2.61, 2.22], [7.02, 0.45, 2.86], [4.41, 3.19, 1.28], [9.47, 9.89, 8.24], [2.85, 7.62, 0.36], [8.75, 7.73, 5.92], [0.28, 6.91, 0.39], [9.02, 3.8, 0.47], [9.34, 1.08, 1.44], [7.79, 7.62, 8.7], [5.78, 5.57, 1.73], [9.14, 4.67, 8.61], [9.73, 1.75, 9.23], [5.53, 1.72, 5.78], [4.26, 7.85, 2.43], [4.68, 3.97, 4.01], [1.77, 3.44, 4.91], [0.83, 0.96, 3.73], [3.17, 5.52, 2.08], [6.37, 4.86, 9.14], [2.8, 9.64, 6.55], [3.35, 6.21, 5.07], [2.34, 7.47, 7.89]]}}, "density": {"method": "The volume that VASP's r²SCAN+rVV10 gave after the learned potential's quench.", "known_error": "It was 4% from the measured density (root mean square) in 45 oxide glasses and dense films.", "g_per_cm3": 6.72}, "thermal_conductivity": {"method": "Calculated by the harmonic theory of Allen and Feldman, in r²SCAN+rVV10 without spin, by our plane-wave PAW DFT code. That relaxed the cell's atoms again at its volume, to 0.003 eV/Å, and found its force constants by perturbation theory, at 500 eV and Γ. They were interpolated to 4×4×4 wavevectors, with the long-ranged forces of the Born charges. A mode's diffusivity sums its couplings to the others by the heat flux, and we gave that sum's delta function a Gaussian's standard deviation of 1.4 meV, which is four spacings of the lower half of the modes. The modes have Bose–Einstein statistics, and the structure is frozen at every temperature. Anharmonicity, the long free paths of sound waves, any electrons' heat and a film's interfaces are left out.", "known_error": "It usually reads low, and it failed its check on films. For about 55 bulk oxide glasses at room temperature, it gave a median 0.8 of the measured value, and 0.65 to 1.1 for eight in ten. About a quarter of those were measured as diffusivities, which we multiplied by our own heat capacities. For 19 oxide and nitride films the median was 0.8 too, but that range was 0.5 to 1.6, and it predicted the changes between one laboratory's films no better than assuming none. In–Zn and In–Ga–Zn oxides read 0.45 to 0.75, and no oxide of Hf or Zr could be checked. Other temperatures are nearly unchecked, and the cold values can be much lower still, as Si₃N₄'s was at 100 K.", "at_300_k_w_per_m_k": 0.868, "along_x_y_and_z_at_300_k_w_per_m_k": [0.834, 0.931, 0.84], "by_temperature_w_per_m_k": {"100 K": 0.353, "150 K": 0.53, "200 K": 0.675, "250 K": 0.786, "300 K": 0.868, "400 K": 0.976, "500 K": 1.04, "600 K": 1.07}}, "dielectric_response": {"method": "Perturbation theory in r²SCAN+rVV10 by our DFT code, on a shifted 2×2×2 mesh, with the ions' part from the harmonic modes at Γ. One soft mode can dominate that part in a cell.", "known_error": "These weren't themselves checked against measurements. In 356 oxide cells both constants were a median 2% above those of a method in VASP, whose static constant erred by about 25% against measured oxides. That one was 1.6 to 1.8 times too high for five of nine films with much La or Zr, and only 0.4 to 0.6 of the four highest measured constants, those of Nb₂O₅, SrTa₂O₆, LaLuO₃ and a bismuth borate.", "electronic_dielectric_constant": 3.94, "static_dielectric_constant": 14.9, "mean_born_charges_e": {"Al": 2.95, "Hf": 4.64, "N": -2.74, "O": -2.23}}, "run_times": ["r²SCAN+rVV10 relaxation, perturbation theory with a field and Allen–Feldman sums in our DFT code (97 atoms): 513 s on 16 vCPUs (AMD EPYC)."]}